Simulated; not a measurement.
{"formula": "Ba3Pd2Ga9", "space_group": "Immm", "property": "Bader charges", "method": {"name": "r²SCAN, with Bader's analysis of the density", "program": "our DFT code", "known_error": "In our tests on over 100 crystals, our DFT code's and VASP's mean charges of an element differed by 0.01 e in the median, and by about 0.3 e at most, in perchlorates, where our DFT code's match a calculation with all the electrons."}, "notes": ["Sites are numbered by element in the order of the structure's list, and are given only where an element's atoms differ by 0.05 e or more.", "A Bader charge is not an oxidation state: in a salt it's usually smaller, and in an alloy it also counts how the atoms share the space.", "Our own script averages the atoms' charges, and gives any maximum of the density on a bond between two like atoms of a non-metal or metalloid to those atoms.", "Electrons between the atoms, as in an electride, count as an atom's unless the density has a maximum there."], "values": {"mean_charges_e": {"Ba": 1.19, "Pd": -0.79, "Ga": -0.22}, "charges_of_unlike_sites_e": {"Ba1": 1.25, "Ba2": 1.15, "Ga1": -0.29, "Ga2": -0.11, "Ga3": -0.31}, "mean_basin_volumes_Å3": {"Ba": 27.4, "Pd": 22.5, "Ga": 21.5}}, "structure": {"cell": {"a": 4.379, "b": 11.536, "c": 12.682}, "sites": [["Ba", "2a", 0, 0, 0], ["Ba", "4i", 0, 0, 0.298], ["Pd", "4h", 0, 0.2203, 0.5], ["Ga", "2d", 0.5, 0, 0.5], ["Ga", "8l", 0, 0.2959, 0.1125], ["Ga", "8l", 0, 0.3203, 0.3221]], "relaxed_in": "r²SCAN", "starting_structure": "a calculated one from the Alexandria database"}, "ground_state": {"method": "r²SCAN", "program": "our DFT code", "energy_above_hull_meV_per_atom": 74, "magnetic_order": "none"}, "run_times": {"this_property": ["Our DFT code, r²SCAN single point with Bader charges (14 atoms, 288 k-points): 45 s on 16 vCPUs (Intel Xeon)."]}}